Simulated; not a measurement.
{"formula": "RbBaCoH6", "space_group": "F-43m", "property": "effective masses", "method": {"name": "r²SCAN without spin–orbit coupling or phonons, as the bare bands' conductivity masses, averaged over each edge's carriers at 300 K", "program": "The DFT code and BoltzTraP2 26.3.1"}, "notes": ["The distance to the next band is the least at one k-point, among the states within 0.1 eV of the edge.", "Spin–orbit coupling splits a degenerate valence top, and in our tests on nine cubic crystals made the holes' density-of-states mass 1.8 times lighter.", "The remaining notes are on the crystal's structure and ground state.", "The gap in r²SCAN is typically 20 to 30% too narrow, by our tests."], "caution": "Some of these results are doubtful; see the notes after them.", "values": {"electron_mass_mₑ": 1.2, "electron_density_of_states_mass_mₑ": 3.0, "effective_density_of_conduction_states_at_300_K_per_cm3": 1.3e+20, "conduction_bottom_at": "X", "distance_to_the_next_conduction_band_eV": 1.72, "hole_mass_mₑ": 39, "hole_density_of_states_mass_mₑ": 42, "effective_density_of_valence_states_at_300_K_per_cm3": 6.9e+21, "valence_top_at": "Γ", "distance_to_the_next_valence_band_eV": 0.0}, "structure": {"cell": {"a": 7.959}, "sites": [["Rb", "4a", 0, 0, 0], ["Ba", "4b", 0.5, 0.5, 0.5], ["Co", "4c", 0.25, 0.25, 0.25], ["H", "24g", 0.0549, 0.25, 0.25]], "relaxed_in": "r²SCAN", "starting_structure": "a calculated one, made by putting other elements into a structure from the Materials Project or the Crystallography Open Database and relaxing it with the learned potential PET-OMat"}, "ground_state": {"method": "r²SCAN", "program": "dft", "energy_above_hull_meV_per_atom": 0, "magnetic_order": "none"}, "notes_on_the_results": {"notes": ["Three bands meet at the valence top, to within 5 meV.", "The gap of these bands, 2.28 eV, is well under HSE06's with spin–orbit coupling, 4.19, but HSE06 can overstate the gaps of such compounds, so either may be the nearer."], "on_the_method": {"known_error": "We have no test on bands as narrow as its holes', whose masses depend strongly on the functional, and whose real carriers often hop as small polarons."}}, "run_times": {"this_property": ["r²SCAN single point with band energies, 3 runs (9 atoms, 4×4×4 k-mesh): from 5 s (bands at 22 k-points) to 14 s (bands at 89 k-points) on 4 vCPUs (Intel Xeon), summing to 30 s.", "r²SCAN single point with band energies, 2 runs (9 atoms, 4×4×4 k-mesh, bands at 320 k-points): 11 to 15 s each on 16 vCPUs (Intel Xeon).", "BoltzTraP2, band interpolation and Boltzmann transport (9 atoms, 4 bands, 209 irreducible k-points): 6 s on 4 vCPUs (AMD EPYC).", "Together these used 9.3 vCPU-minutes."]}}